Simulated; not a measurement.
{"formula": "Mg3PtIn3", "space_group": "P6_3/mmc", "property": "relaxed structure and formation energy", "method": {"name": "r²SCAN", "program": "dft", "known_error": "On alloys and other crystals with few anions or none in our tests, it missed measured formation enthalpies by 0.05 eV per atom and volumes by 1.5% on average. Its competing phases and elements may have used any of our builds. Put on one zero, their energies agreed within 0.13 meV per atom in nine of ten, but about one magnetic run in fifty ended in another state."}, "notes": ["A learned potential took the relaxation's first steps, and DFT finished it. No distortion of lower symmetry was looked for, except any that an order of spins or orbitals brings, so the crystal may be unstable against one.", "The values with spin–orbit coupling rest on a further run, with no atom moved. All the others leave it out.", "The hull is built from a list of measured and predicted phases of these elements, in the same method. Most of those were relaxed by a learned potential and then loosely by DFT, which in a few left the potential's cell as it was.", "In our tests the cohesive energies of 22 transition metals missed by 0.4 eV per atom on average, and a compound carries its elements' errors in proportion.", "The states at the Fermi level are averaged over about 0.1 eV.", "The formation energy is relative to hcp Mg, fcc Pt and tetragonal In.", "Our list of phases has no other structure of this formula, so none was compared."], "values": {"formation_energy_eV_per_atom": -0.336, "energy_above_hull_meV_per_atom": 76, "cohesive_energy_eV_per_atom": 2.91, "band_gap_eV": 0.0, "states_at_fermi_level_per_eV_per_atom": 0.31, "unenhanced_sommerfeld_coefficient_mJ_per_K2_per_mol_of_atoms": 0.73, "density_g_per_cm3": 6.87, "volume_Å3_per_atom": 21.14, "magnetic_order": "none", "formation_energy_with_spin_orbit_eV_per_atom": -0.33, "band_gap_with_spin_orbit_eV": 0.0, "states_at_fermi_level_with_spin_orbit_per_eV_per_atom": 0.31, "dimensions_of_bonding": 3, "is_polar": false, "nearest_neighbours_Å": {"Mg–Pt": 2.78, "Pt–In": 2.83}, "neighbours": {"Mg": "2 Pt at 2.78 Å, 4 Mg (2 at 2.82 and 2 at 2.88 Å) and 6 In (2 at 3.15 and 4 at 3.32 Å)", "Pt": "6 Mg at 2.78 Å and 3 In at 2.83 Å", "In": "1 Pt at 2.83 Å, 6 Mg (2 at 3.15 and 4 at 3.32 Å) and 4 In at 3.15 Å"}, "lowest_mixture_of_other_formulas": [{"formula": "Mg7Pt4In5", "space_group": "P-6m2", "share_of_atoms": 0.571, "formation_energy_eV_per_atom": -0.631, "structure_is_from": "our own calculations"}, {"formula": "Mg3In4", "space_group": "Cmmm", "share_of_atoms": 0.393, "formation_energy_eV_per_atom": -0.123, "structure_is_by_analogy": true}, {"formula": "Mg2In5", "space_group": "P4/mbm", "share_of_atoms": 0.036, "formation_energy_eV_per_atom": -0.096, "structure_is_by_analogy": true}], "energy_above_that_mixture_meV_per_atom": 76}, "structure": {"cell": {"a": 8.758, "c": 4.456}, "sites": [["Mg", "6h", 0.557, 0.114, 0.25], ["Pt", "2c", "1/3", "2/3", 0.25], ["In", "6h", 0.1471, 0.2942, 0.25]], "relaxed_in": "r²SCAN", "before_relaxation": {"source": "a calculated one from the Alexandria database", "space_group": "P6_3/mmc", "cell": {"a": 8.915, "c": 4.442}, "sites": [["Mg", "6h", 0.5581, 0.1162, 0.25], ["Pt", "2c", "1/3", "2/3", 0.25], ["In", "6h", 0.1479, 0.2958, 0.25]]}}, "notes_on_the_results": {"notes": ["No moments survive from a start with parallel spins."]}, "run_times": {"relaxation_and_ground_state": ["The learned potential PET-MAD, first guess at the structure, which DFT may not use (14 atoms): 9 s on 4 vCPUs (AMD EPYC).", "r²SCAN single point, 4 runs (14 atoms): from 9 s (45 k-points, spin-polarised) to 25 s (396 k-points) on 4 vCPUs (AMD EPYC), summing to 67 s.", "r²SCAN relaxation (14 atoms, 225 k-points, 5 steps): 14 s on 16 vCPUs (Intel Xeon).", "r²SCAN single point with band energies (14 atoms, 225 k-points, bands at 98 k-points): 10 s on 16 vCPUs (AMD EPYC).", "r²SCAN single point with density of states (14 atoms, 112 k-points, 896-point k-mesh for the density of states): 13 s on 16 vCPUs (AMD EPYC).", "r²SCAN+SOC single point with density of states (14 atoms, 112 k-points, 896-point k-mesh for the density of states): 23 s on 16 vCPUs (AMD EPYC).", "Together these used 21 vCPU-minutes."]}}